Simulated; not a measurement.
{"fragment": "MoCl2", "formula": "MoCl2", "face": "Mo(111)", "about": "Part of a network of reactions for the thermal atomic layer deposition of Mo on itself. The slab was cut from the crystal at rev-vdW-DF2's lattice (a = 3.149 Å), and is 9.7 Å thick, with its lowest 50% of atoms held. In rev-vdW-DF2 its surface energy is 8% above that of the lowest face that was tried, (110). In rev-vdW-DF2's tests of this slab with Cl, CO and an adatom, a finer k-mesh than the energies' moved an energy of adsorption by up to 0.03 eV (1.5%), a wider cell (where the site was the same) by 0.010 eV (0.6%), and more held layers by 0.06 eV (3.7%), where the percentages are of those energies' mean size.", "method": "Plane-wave PAW DFT. rev-vdW-DF2 made the structures and vibrations, from starts that learned potentials proposed, and r²SCAN+rVV10, optB88-vdW and RPBE are single points on those structures. optB88-vdW is close kin to rev-vdW-DF2, so their agreement shows little, and RPBE has no dispersion, so it binds large fragments too weakly. A star marks what is adsorbed. Each fragment is alone in its cell on a clean face, where a film that grows is crowded and rough. Energies are electronic, with no zero-point energy unless they say so. The slab is Mo84, with its lowest 42 atoms held, in a cell of 1.20 nm² by 25 Å, with a dipole correction. Its k-mesh is 2×2 shifted for structures and 3×3 shifted for energies, which are extrapolated from a Gaussian smearing of 0.2 eV. Each energy had a search for lower electronic states. rev-vdW-DF2's also tested for a magnet, and the other methods have spin only where it found one. Free molecules and solids were relaxed in rev-vdW-DF2 too, in cells and meshes of their own, and each method has one cutoff for them and the slab. Atoms count as bonded within 1.22 times the sum of their covalent radii plus 0.1 Å, and hollows of different stacking aren't told apart. Wavenumbers are with the slab held still, so by the reduced mass the stretch of a bond to one of its atoms is too low, by up to about half where that atom is much the lighter.", "search": "The learned potential PET-MAD relaxed 112 starts, which were made by docking it at random sites. It then tried 64 changes to the lowest. Another learned potential relaxed 144 more starts. DFT relaxed 4 of the proposed structures.", "known_errors": ["Against 9 binding energies of H, O and small molecules on Ru, Rh and Ir, derived from measurements, the mean absolute error was 0.33 eV (29% of the mean size) in rev-vdW-DF2, 0.49 (43%) in r²SCAN+rVV10, 0.33 (29%) in optB88-vdW and 0.29 (25%) in RPBE. In rev-vdW-DF2, all of them were too strong. RPBE's error is mostly that of NH₃ and two alkanes, which it binds too weakly or not at all. In rev-vdW-DF2, 7 differences between them of over 0.2 eV (0.61 on average) were 25% off, and 100% had the right sign. So rev-vdW-DF2 missed our pass mark (0.2 eV and 25%, with differences under 50% off and 85% right in sign). Trends between faces are barely tested. No measured case had a halogen, a precursor or a large ligand, or was on Mo or a compound.", "In all 26 whole reactions that were checked against tabulated enthalpies (of metal halides, carbonyls and RuO₄), all four methods put the way from the gaseous precursor to the film too far uphill, by a mean 1.6 to 1.9 eV a molecule (47% to 57% of the mean size). Their spread doesn't show this error, and how it's shared among the steps is unknown.", "A random 75 early fragments were searched again, about three times as hard and from another seed. In rev-vdW-DF2 that found a state over 0.1 eV lower (3% of a mean formation energy) in 6 of them, by at most 0.8 eV. The larger ones among them had had about 50 to 65 starts on PET-MAD, where later ones have 112."], "first_starts_that_became_something_else_on_PET-MAD": {"MoCl* + Cl*": 3, "Mo* + 2 Cl*": 1}, "formation_energy_eV": {"reaction": "Mo(solid) + 2 HCl(g) → MoCl2* + H2(g)", "rev-vdW-DF2": -4.17, "r²SCAN+rVV10": -4.51, "optB88-vdW": -4.28, "RPBE": -3.51, "range": "1.00 eV, 24% of their mean size (0.34 eV without RPBE)", "signs": "agree"}, "in_rev-vdW-DF2": {"bonded": "Mo to 7 Mo; Cl to 1 Mo (×2)", "bonds_to_the_slab_Å": {"Mo1–Mo(s)": [2.5, 2.65, 2.69, 2.69, 3.03, 3.08, 3.08], "Cl2–Mo(s)": [2.44], "Cl3–Mo(s)": [2.44]}, "own_bonds_Å": {"Mo1–Cl2": 2.5, "Mo1–Cl3": 2.5}, "bader_charge_e": -0.78, "bader_charges_e": {"Mo1": 0.39, "Cl2": -0.58, "Cl3": -0.58}, "work_function_eV": {"clean": 4.27, "with_it": 4.69}, "d_band_centre_of_the_bonded_atoms_when_clean_eV": -0.17, "largest_move_of_a_slab_atom_Å": 0.15, "wavenumbers_cm-1": "57 65 109 126 159 181 199 279 288", "poses_and_their_eV_above_it_on_the_structures_mesh": [["Mo to 7 Mo; Cl to 1 Mo (×2)", 0.0], ["Mo to 7 Mo; Cl to 2 Mo; Cl to 1 Mo", 0.16], ["Mo to 7 Mo; Cl to 2 Mo (×2)", 0.38]], "structure_Å": "Mo1 0.00 0.00 0.94; Cl2 -1.45 -1.31 2.50; Cl3 1.95 -0.17 2.50; Mo(s) 0.01 -0.01 -1.55; Mo(s) 0.83 -2.41 -0.69; Mo(s) 1.71 1.97 -0.70; Mo(s) -2.56 0.50 -0.70; Mo(s) 2.54 -0.45 0.15; Mo(s) -1.72 -1.92 0.15; Mo(s) -0.82 2.37 0.07"}, "doubts": ["Some of these results are doubtful; see the notes after them."], "notes_on_the_results": {"doubts": ["In DFT 1 of its 4 starts didn't stay whole, and the lowest of those became MoCl* + Cl*, so this minimum may be a high and short-lived one, whose energy is no guide to how strongly the face binds it."]}, "run_times": ["a search for a fragment's poses with the learned potential PET-MAD (87 atoms): 351 s on 16 vCPUs (AMD EPYC).", "relaxations with a learned potential, and not DFT (87 atoms): 13 s on one shared H100.", "rev-vdW-DF2 relaxation of a slab, 5 runs (84 to 87 atoms): 71 to 612 s each on 16 vCPUs (AMD EPYC, Intel Xeon).", "rev-vdW-DF2 single point on a slab, with a search for lower electronic states, 3 runs (84 to 87 atoms): 55 to 929 s each on 16 vCPUs (AMD EPYC, Intel Xeon).", "r²SCAN+rVV10 single point on a slab, with a search for lower electronic states, 2 runs (84 to 87 atoms): 183 to 225 s each on 16 vCPUs (AMD EPYC).", "optB88-vdW single point on a slab, with a search for lower electronic states, 2 runs (84 to 87 atoms): 81 s each on 16 vCPUs (AMD EPYC, Intel Xeon).", "RPBE single point on a slab, with a search for lower electronic states, 2 runs (84 to 87 atoms): 68 to 168 s each on 16 vCPUs (AMD EPYC, Intel Xeon).", "rev-vdW-DF2 force constants of an adsorbate by finite differences in the DFT code (87 atoms): 688 s on 16 vCPUs (Intel Xeon)."]}